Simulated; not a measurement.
{"formula": "CsRb2SiF7", "space_group": "P4/mbm", "property": "lattice thermal conductivity", "of": {"temperature_K": 600}, "method": {"name": "the phonons' Boltzmann equation with three-phonon, four-phonon and isotope scattering, and wave-like tunnelling between branches, on forces from r²SCAN", "program": "The DFT code, phono3py 4.13 and FourPhonon 1.3, with our own scripts for the force constants", "known_error": "In our tests near 300 K, some in PBEsol, crystals that were too anharmonic for this method or had imaginary modes came out at 0.3 to 4 times the measured value."}, "notes": ["An element's sites are numbered in the order in which the structure lists them.", "Wavevectors q are in the reciprocal axes of the conventional cell.", "The remaining notes are on the crystal's structure and ground state.", "The gap of a halide in r²SCAN is typically 25 to 35% too narrow, by our tests."], "caution": "Some of these results are doubtful; see the notes after them.", "structure": {"cell": {"a": 8.031, "c": 5.859}, "sites": [["Cs", "2a", 0, 0, 0], ["Rb", "4h", 0.1935, 0.6935, 0.5], ["Si", "2d", 0, 0.5, 0], ["F", "2b", 0, 0, 0.5], ["F", "4g", 0.1488, 0.6488, 0], ["F", "8k", 0.3948, 0.8948, 0.2068]], "relaxed_in": "r²SCAN", "starting_structure": "a measured one from the Crystallography Open Database"}, "values": {"conductivity_W_per_m_K": null}, "ground_state": {"method": "r²SCAN", "program": "dft", "energy_above_hull_meV_per_atom": 0, "magnetic_order": "none"}, "notes_on_the_results": {"notes": ["The conductivity isn't settled, since at 600 K the calculated widths of its phonons are on average 24.2% of their frequencies, counting none as over 100%, and we trust this perturbation theory only up to 8%. Without four-phonon scattering, whose calculated rates are unsure once they are so high, the mean width would be 6.2%. The fitted force constants give no imaginary phonon.", "The solution itself came to 0.47 W/(m K), as a mean over directions. That and the figures below may be far off, and count as no values. In our tests, crystals that were too anharmonic mostly came out at 0.4 to 0.9 times their measured conductivities, but CuI at 4 times. The force constants were fitted to the forces in 62 randomly displaced supercells, with Born charges found by perturbation theory with r²SCAN.", "By direction, the solution came to 0.45 W/(m K) in the plane of a and b, and 0.50 along c.", "The heat capacity is 2.28 MJ/(m³ K). In displacements as large as classical thermal motion's, the cubic forces are 24% of the harmonic ones. The strongest bonds set that figure, which says little of a loosely held atom. Over all the modes, most of which carry little heat, the phonons' widths are on average 24.2% of their frequencies, and would be 6.2% without four-phonon scattering. Four-phonon collisions make 40% of the scattering of those that carry the heat.", "Half of the heat is carried by phonons below 36 cm⁻¹, and nine tenths below 200, in a spectrum that reaches 784 and whose widest gap runs from 498 to 648. Half is carried by free paths of over 1.5 nm, in modes that hold 1.1% of the heat capacity. Half is carried by phonons that are faster than 1.8 km/s, and half by those that live longer than 1.0 ps. These medians follow whichever modes still carry the heat, so more scattering can raise them.", "By frequency, in steps of 50 cm⁻¹ from zero, the shares of the heat are 66, 13, 4, 8, 3, 0, 0, 1, 0 and 2%, with 4% above 500. By branch, counted from the lowest at each wavevector, the first 6 carry 20, 26, 18, 4, 1 and 1%, and the other 60 together 31%.", "These are the 8 modes with the largest shares of the heat on this mesh of 225 wavevectors, each with its number of equivalent wavevectors, its frequency, speed and lifetime, and their joint share: branch 3 at q = (1/5, 0, 0), ×4, 26 cm⁻¹, 3.0 km/s, 2.2 ps, 5.2%; branch 1 at q = (1/5, 0, 0), ×4, 17 cm⁻¹, 2.0 km/s, 4.3 ps, 4.3%; branch 2 at q = (1/5, 0, 0), ×4, 17 cm⁻¹, 1.9 km/s, 4.3 ps, 4.2%; branch 2 at q = (1/5, 0, 1/9), ×8, 21 cm⁻¹, 1.9 km/s, 2.9 ps, 4.1%; branch 1 at q = (1/5, 0, 1/9), ×8, 20 cm⁻¹, 1.8 km/s, 2.7 ps, 3.8%; branch 2 at q = (1/5, 1/5, 1/9), ×8, 27 cm⁻¹, 1.9 km/s, 1.8 ps, 2.4%; branch 3 at q = (0, 0, 1/9), ×2, 25 cm⁻¹, 3.8 km/s, 1.9 ps, 2.4%; branch 2 at q = (0, 0, 1/9), ×2, 13 cm⁻¹, 2.0 km/s, 7.0 ps, 2.4%. The modes nearest Γ also stand for the longer waves that the mesh misses, so their shares, and those of the lowest frequencies, depend on the mesh. The four-phonon rates are sampled at random, so the lifetime and share of a mode that is scattered mostly that way can be far off.", "It would be 49% higher without four-phonon scattering, the same with one isotope of each element, and the same by relaxation times, which treat every collision as resisting the flow. Tunnelling between modes gives 67% of it, or 0.31 W/(m K), which is left out of the shares of the heat above. Our own correction for the longest sound waves, which phono3py's mesh samples poorly, gives 5% of the conductivity. In grains of 100 nm, whose walls scatter every phonon, it is 0.46 W/(m K), or 98% as much. That includes 0.31 W/(m K) of tunnelling, which was calculated again with the walls' scattering added to the modes' widths. Of the heat in those grains, tunnelling aside, half is carried below 37 cm⁻¹ and nine tenths below 201, and the lowest three branches carry 62%. With tunnelling, the conductivity within such a grain is 0.45 W/(m K) along a, 0.45 along b and 0.49 along c. Tunnelling isn't calculated again for the mean values without four-phonon scattering and with one isotope of each element, but is held at 0.31 W/(m K).", "By the fitted force constants, the lowest optical mode at Γ is 52 cm⁻¹, moving the atoms mostly perpendicular to c, with 69% of its kinetic energy on Cs, 16% on F and 11% on Rb; and the lowest mode of the waves that double the cell, at M, is 27 cm⁻¹, moving the atoms mostly perpendicular to c, with 66% of its kinetic energy on Cs, 23% on F (11% on F3 and 11% on F2) and 11% on Rb. Under 40 cm⁻¹ the fit can be off by tens of cm⁻¹, and can hide a weak instability. A mode can be low because its atoms are heavy, so these shares needn't show which atom is held most loosely.", "At 600 K its phonons are strongly damped. Heat then also shifts their frequencies, which is left out, and can change the value by a third or more.", "A separate calculation of its harmonic spectrum, by frozen waves, found no imaginary mode at its own wavevectors."]}, "run_times": {"this_property": ["Drawing of randomly displaced supercells: 2 s on 4 vCPUs (AMD EPYC).", "r²SCAN single point, 66 runs: from 7 s (66 atoms, 4 k-points) to 32 s (110 atoms, 6 k-points) on 16 vCPUs (AMD EPYC), summing to 16 min.", "r²SCAN DFPT permittivity and Born charges with their ground state (22 atoms, 24 k-points, further k-points of its own for the field's response): 14 s on 16 vCPUs (AMD EPYC).", "phono3py and FourPhonon, phonon Boltzmann transport with three-phonon scattering and randomly sampled four-phonon processes, after a fit of force constants to given forces (22 atoms, 225 three-phonon q-points): 2.0 min on 16 vCPUs (AMD EPYC).", "Together these used 4.9 vCPU-hours."]}}